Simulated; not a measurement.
{"formula": "AlNbO4", "space_group": "C2/m", "property": "Seebeck coefficient against doping and temperature", "of": {"carriers": "electrons"}, "method": {"name": "Boltzmann equation at a constant relaxation time, on r²SCAN's bands with spin–orbit coupling", "program": "The DFT code and BoltzTraP2 26.3.1", "known_error": "In our only tests with gaps over 1 eV in r²SCAN, on three oxides and TiCoSb, whose gaps reach 2.2 eV, it fell short of all 14 measured coefficients, typically by a third. Our checks add no k-points between the lines that a note describes, so a value can occasionally be off by several times what they show, above all where many bands cross near an edge, as in a supercell."}, "notes": ["Each mass is that of one parabolic band with as many electrons and the same conductivity or Seebeck coefficient.", "While one sign of carrier conducts, the coefficient depends on how the relaxation time changes with energy, and not on its length. The second set of values has scattering in proportion to the density of states, which in doped crystals missed measurements by more, nearly always falling short, and sometimes had the wrong sign.", "Doping only moves the Fermi level in the static crystal's bands, which is crude at 10²¹ per cm³. Phonon drag and polarons are left out, and whether the crystal can be so doped or so heated isn't calculated.", "The remaining notes are on the crystal's structure and ground state.", "A crystal with this formula and space group has been made, but this one began from another, predicted structure, and needn't have the same arrangement of atoms.", "In a wide-gap oxide of Ti, V, Nb, Ta, Mo or W, the gap in r²SCAN is typically 0 to 15% below the measured edge of absorption, by our tests."], "caution": "Some of these results are doubtful; see the notes after them.", "structure": {"cell": {"a": 12.052, "b": 3.76, "c": 13.015, "beta": 106.65}, "sites": [["Al", "4i", 0.0946, 0, 0.3439], ["Al", "4i", 0.195, 0, 0.1537], ["Nb", "4i", 0.1074, 0, 0.8655], ["Nb", "4i", 0.1979, 0, 0.6347], ["O", "4i", 0.0573, 0, 0.188], ["O", "4i", 0.0621, 0, 0.683], ["O", "4i", 0.1332, 0, 0.0086], ["O", "4i", 0.1379, 0, 0.4924], ["O", "4i", 0.258, 0, 0.3223], ["O", "4i", 0.269, 0, 0.8289], ["O", "4i", 0.3522, 0, 0.1469], ["O", "4i", 0.3693, 0, 0.6525]], "relaxed_in": "r²SCAN", "starting_structure": "a calculated one from the Materials Project"}, "values": {"net_doping_per_cm3": [1e+18, 1e+19, 1e+20, 1e+21], "seebeck_coefficient_microvolt_per_K": {"300 K": [-595, -398, -212, -86], "600 K": [-703, -505, -310, -136], "900 K": [-752, -554, -357, -168]}, "seebeck_coefficient_with_scattering_by_density_of_states_microvolt_per_K": {"300 K": [-533, -336, -149, -43], "600 K": [-639, -441, -249, -109], "900 K": [-708, -510, -315, -148]}, "seebeck_coefficient_by_axis_microvolt_per_K": {"best conducting": {"300 K": [-612, -414, -228, -98], "600 K": [-722, -524, -329, -149], "900 K": [-768, -569, -372, -179]}, "second": {"300 K": [-572, -374, -184, -35], "600 K": [-648, -450, -254, -67], "900 K": [-687, -489, -291, -96]}, "third": {"300 K": [-539, -341, -153, -43], "600 K": [-635, -437, -243, -71], "900 K": [-683, -485, -288, -100]}}, "conductivity_over_relaxation_time_1e18_per_ohm_m_s": {"300 K": [0.013, 0.13, 1.3, 10], "600 K": [0.011, 0.11, 1.1, 9.4], "900 K": [0.0095, 0.095, 0.94, 8.6]}, "conductivity_over_relaxation_time_by_axis_1e18_per_ohm_m_s": {"best conducting": {"300 K": [0.026, 0.26, 2.6, 24], "600 K": [0.025, 0.25, 2.5, 24], "900 K": [0.023, 0.23, 2.3, 22]}, "second": {"300 K": [0.012, 0.11, 1.0, 5.2], "600 K": [0.0069, 0.068, 0.64, 3.9], "900 K": [0.0045, 0.045, 0.43, 2.9]}, "third": {"300 K": [0.0028, 0.028, 0.22, 0.92], "600 K": [0.0014, 0.014, 0.13, 0.71], "900 K": [0.00087, 0.0087, 0.083, 0.55]}}, "fermi_level_above_the_conduction_band_bottom_eV": {"300 K": [-0.11, -0.05, 0.01, 0.13], "600 K": [-0.29, -0.17, -0.05, 0.11], "900 K": [-0.5, -0.32, -0.14, 0.08]}, "conductivity_mass_in_electron_masses": {"300 K": [2.1, 2.1, 2.2, 2.8], "600 K": [2.6, 2.6, 2.6, 3.0], "900 K": [3.0, 3.0, 3.0, 3.3]}, "seebeck_mass_in_electron_masses": {"300 K": [2.2, 2.2, 2.3, 3.0], "600 K": [2.5, 2.5, 2.6, 2.7], "900 K": [2.5, 2.5, 2.5, 2.4]}, "highest_power_factor_over_relaxation_time_1e10_W_per_m_K2_s": {"300 K": 7.7, "600 K": 18, "900 K": 24}, "doping_at_that_power_factor_per_cm3": {"300 K": 7e+20, "600 K": 7e+20, "900 K": 9e+20}, "seebeck_coefficient_at_that_power_factor_microvolt_per_K": {"300 K": -99, "600 K": -157, "900 K": -174}, "with_a_coefficient_of_at_least_100_microvolt_per_K": {"highest_power_factor_over_relaxation_time_1e10_W_per_m_K2_s": {"300 K": 7.7}, "doping_at_that_power_factor_per_cm3": {"300 K": 7e+20}, "seebeck_coefficient_at_that_power_factor_microvolt_per_K": {"300 K": -101}}, "gap_of_these_bands_eV": 3.39}, "ground_state": {"method": "r²SCAN", "program": "dft", "energy_above_hull_meV_per_atom": 39, "magnetic_order": "none"}, "notes_on_the_results": {"notes": ["The bands have a gap of 3.39 eV, against a gap of 3.39 eV without spin–orbit coupling.", "The sums count the calculated bands' states within 1.2 eV of the band edges, with BoltzTraP2's limit on the Fermi function's argument (fd._FD_XMAX) set to 60. For the second set, our script finds the mean squared velocity at each energy in bins of 0.005 meV, on up to eight randomly shifted k-meshes.", "BoltzTraP2 interpolated the bands from 929 k-points that symmetry leaves distinct, and misses further points near the edges by about 1 meV. The crystal's lattice planes lie up to 12.5 Å apart, so each k-point near a band edge was put on a line of 16 across the zone, at right angles to those planes. As a check, the sums were repeated with lines of half as many, and with a Fourier series that is smoother from one line to the next, each time with other random shifts. That changes the given tables of Seebeck coefficients and conductivities by 1% or less, with a coefficient's size taken as at least 86 μV/K and at most 500.", "The values without an axis are for grains of all orientations side by side. In so low a symmetry the axes are the conductivity's principal ones, which are found anew at each doping and temperature. It can conduct under 5% as well along the third as it does at best, so the coefficient there is of little use.", "The highest power factor is sought among the dopings of 10¹⁷ to 10²¹ per cm³ that give the coefficient the carriers' own sign, and leave the Fermi level within 0.5 eV of the gap. At 300 K its coefficient is under 100 μV/K in size, so the carriers' own conduction of heat would leave a poor thermoelectric.", "The remaining notes are on the crystal's structure and ground state.", "The crystal lies 39 meV per atom above another structure of this formula, one from the Materials Project in space group C2/m too but with its atoms arranged differently."]}, "run_times": {"this_property": ["r²SCAN+SOC single point with band energies, 2 runs (24 atoms, 36 k-points): 33 s (bands at 43 k-points) and 47 s (bands at 80 k-points) on 16 vCPUs (Intel Xeon).", "r²SCAN+SOC single point with band energies, 4 runs (24 atoms, 36 k-points, bands at 213 k-points): 56 s to 3.2 min each on 16 vCPUs (Intel Xeon), summing to 8.0 min.", "BoltzTraP2, band interpolation and Boltzmann transport, 3 runs (24 atoms, 15 bands): from 21 s (469 irreducible k-points) to 43 s (929 irreducible k-points) on 4 vCPUs (AMD EPYC), summing to 97 s.", "Together these used 2.6 vCPU-hours."]}}